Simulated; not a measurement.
{"formula": "Cs3ScAs2", "space_group": "Ibam", "property": "spin–orbit splittings at the band edges", "method": {"name": "r²SCAN with spin–orbit coupling", "program": "dft", "known_error": "In our tests on 11 semiconductors with no atom heavier than tellurium, r²SCAN's split-off energies were typically 5% under the measured ones (in Carrier and Wei, arXiv:cond-mat/0403409), while its gaps are usually too narrow, and its spin splittings have had only one test against measurement (Sakano et al., arXiv:1205.3005)."}, "notes": ["The bands, and so the gap, were made self-consistent with spin–orbit coupling, with no atom moved.", "The crystal has an inversion, which with time reversal keeps every level twofold, so no band's spins are split."], "caution": "The crystal's structure or ground state is in some doubt; see the notes after the results.", "values": {"r²SCAN_gap_without_the_coupling_eV": 1.01, "r²SCAN_gap_with_the_coupling_eV": 1.01, "valence_top_at": "Γ", "conduction_bottom_at": "Γ", "valence_spin_splitting_meV": 0, "valence_spin_splitting_coefficient_α_eV_Å": 0, "conduction_spin_splitting_meV": 0, "conduction_spin_splitting_coefficient_α_eV_Å": 0}, "structure": {"cell": {"a": 8.489, "b": 15.718, "c": 7.117}, "sites": [["Cs", "4a", 0, 0, 0.25], ["Cs", "8j", 0.228, 0.3173, 0], ["Sc", "4b", 0.5, 0, 0.25], ["As", "8j", 0.172, 0.5887, 0]], "relaxed_in": "r²SCAN+rVV10", "starting_structure": "a guess, made by putting other elements into a known structure and scaling its cell"}, "ground_state": {"method": "r²SCAN+rVV10", "program": "dft", "energy_above_hull_meV_per_atom": 0, "magnetic_order": "none"}, "notes_on_the_results": {"notes": ["Without the coupling, neither edge is a threefold level that lies clear of the other bands, so no split-off energy is given.", "The remaining notes are on the crystal's structure and ground state.", "At its size, the gap in r²SCAN+rVV10 is typically 20 to 40% too narrow, by our tests, and can be under half the real one."]}, "run_times": {"this_property": ["r²SCAN single point, 2 runs (12 atoms): 11 s (24 k-points) and 18 s (96 k-points) on 4 vCPUs.", "r²SCAN single point with band energies (12 atoms, 24 k-points, bands at 46 k-points): 12 s on 16 vCPUs (AMD EPYC).", "r²SCAN single point with band energies (12 atoms, 24 k-points, bands at 4 k-points): 15 s on 4 vCPUs (Intel Xeon).", "r²SCAN+SOC single point with band energies (12 atoms, 24 k-points, with a search for the band edges over many further k-points): 17 s on 16 vCPUs (AMD EPYC).", "Together these used 11 vCPU-minutes."]}}